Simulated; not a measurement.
{"formula": "Au2P2S6", "space_group": "C2/m", "property": "orbital make-up of the electronic states", "method": {"name": "r²SCAN+rVV10, with Löwdin's projections of the states", "program": "our DFT code", "known_error": "In our tests on 61 crystals, our DFT code and VASP agreed within 0.05 eV on a centre and 1 point on a share nine times in ten, but another choice of orbitals often changes a share by 10 to 60% of itself, and typically moves a centre by 0.1 eV, or by 0.3 for an early metal's d and 0.7 for a metal's p."}, "notes": ["Our DFT code projects the states on free atoms' orbitals, made orthogonal by Löwdin's method, and our own script averages over energy, so counts and shares are approximate.", "A shell's centre is the mean energy of the middle 80% of its filled states, over all its element's atoms, and its marks are the means around their 10% and 90% points. Its count includes its share of the bonds, so a formally empty shell has one too.", "Energies are from the Fermi level, and states are counted down to −12 eV, or −17 for P 3p and S 3p. A shell may have gaps between its marks, so its centre is a mean and needn't be a level. Weight in a distant band can pull a mark far out, and the centre too.", "Densities of states are of both spins, and are converged to about 5%, except beside narrow peaks and in dips. Those at the Fermi level are averaged over about 0.1 eV, so beside a steep edge they take in its tail.", "The rest of the states lies in shells that aren't named, such as most elements' outer s, or in no orbital, as between the atoms. Most metals' empty p shells aren't projected on, so their neighbours' counts and shares take in part of that weight.", "These states are calculated without spin–orbit coupling, which would split Au 5d."], "caution": "The crystal's structure or ground state is in some doubt; see the notes after the results.", "values": {"filled_shells": {"Au 5d": {"electrons_per_atom": 9.5, "centre_eV": -4.16, "lower_mark_eV": -6.1, "upper_mark_eV": -2.0}, "P 3p": {"electrons_per_atom": 3.0, "centre_eV": null, "lower_mark_eV": null, "upper_mark_eV": -2.9}, "S 3p": {"electrons_per_atom": 4.4, "centre_eV": -3.68, "lower_mark_eV": -7.1, "upper_mark_eV": -1.1}}, "states_at_the_fermi_level_per_eV_per_atom": 0.13, "mean_states_per_eV_per_atom_in_ranges_from_the_fermi_level": {"−1.5 to 0 eV": 0.4, "−0.3 to 0 eV": 0.45, "0 to 0.3 eV": 0.15, "0 to 1.5 eV": 0.13}, "shares_at_the_fermi_level_percent": {"S 3p": 61, "Au 5d": 28, "P 3p": 3, "the rest": 8}, "states_at_the_fermi_level_per_eV_per_atom_of_its_element": {"Au 5d": 0.18, "P 3p": 0.021, "S 3p": 0.13}}, "structure": {"cell": {"a": 6.427, "b": 10.285, "c": 7.199, "beta": 114.42}, "sites": [["Au", "4g", 0, 0.1827, 0], ["P", "4i", 0.4599, 0, 0.8314], ["S", "4i", 0.2375, 0, 0.2117], ["S", "8j", 0.2155, 0.3366, 0.2775]], "relaxed_in": "r²SCAN+rVV10", "starting_structure": "a calculated one from the Open Quantum Materials Database"}, "ground_state": {"method": "r²SCAN+rVV10", "program": "our DFT code", "energy_above_hull_meV_per_atom": 38, "magnetic_order": "none"}, "notes_on_the_results": {"notes": ["Part of P 3p lies far down, among the s bands, which pull its lower mark down to −14.2 eV, and can pull its centre too, which comes out at −7.89 eV, so neither is given as a value.", "Within 1.5 eV of the Fermi level the density of states, per eV and atom and averaged over about 0.1 eV, is highest (0.81) at the lower end of that range. Within 1.5 eV of the Fermi level it is lowest (0.000) at +1.45 eV.", "The remaining notes are on the crystal's structure and ground state.", "The ground state's bands, in r²SCAN+rVV10, touch or overlap only slightly, and that functional can close a real gap."]}, "run_times": {"this_property": ["Our DFT code, r²SCAN+rVV10 single point with density of states (10 atoms, 294 k-points, 1,690-point k-mesh for the density of states): 30 s on 16 vCPUs (AMD EPYC)."]}}